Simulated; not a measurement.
{"formula": "Cr2S2BrCl", "space_group": "Pmm2", "property": "refractive index and optical absorption", "method": {"name": "r²SCAN+rVV10 by independent particles, moved to HSE06's gap, without excitons, local fields, phonons or spin–orbit coupling", "program": "dft", "known_error": "We have no test on magnets, and in our tests on 54 other crystals with direct gaps over 1.2 eV, it missed the refractive index measured below the gap by 3% on average."}, "notes": ["In a magnet one shift for all transitions is crude, and those within an ion's own shell, which colour many such crystals, are missing. Local fields would lower the index and the absorption most for light polarised perpendicular to its layers. In our tests on four layered semiconductors, that index less the one within the layers was 0.2 to 0.6 too high, so a large birefringence may be half the real one, and a small one many times too small or of the wrong sign.", "The onsets share the error of HSE06's gap. In our tests on 44 magnetic insulators of 3d metals, HSE06 missed the measured gap, mostly an edge of absorption, by 0.7 eV on average, and was usually too wide.", "Coordinates of k are in the reciprocal axes of the conventional cell.", "The remaining notes are on the crystal's structure and ground state.", "Without a U, the gap in r²SCAN+rVV10 of a compound with moments on an open d shell can be several times too narrow.", "r²SCAN+rVV10 can choose the wrong magnetic order, or give one to a crystal that really has none."], "caution": "The crystal's structure or ground state is in some doubt; see the notes after the results.", "values": {"refractive_index_at_long_wavelengths": 2.61, "electronic_permittivity": 6.84, "refractive_index_at_589_nm": 3.14, "refractive_index_at_589_nm_by_polarisation": {"along a": 2.79, "along b": 4.09, "along c": 2.53}, "birefringence_at_long_wavelengths": 0.563, "birefringence_at_589_nm": 1.564, "abbe_number": null, "onset_of_direct_absorption_at_1_per_μm_eV": 1.83, "onset_above_band_gap_eV": 0.02, "onset_of_direct_absorption_at_10_per_μm_eV": 2.21, "direct_absorption_at_589_nm_per_μm": 8.1, "efficiency_of_an_ideal_solar_cell_0.5_μm_thick_by_direct_absorption_percent": 26.0}, "structure": {"cell": {"a": 3.48, "b": 4.754, "c": 7.639}, "sites": [["Cr", "1a", 0, 0, 0], ["Cr", "1d", 0.5, 0.5, 0.2654], ["S", "1b", 0, 0.5, 0.0524], ["S", "1c", 0.5, 0, 0.2136], ["Br", "1b", 0, 0.5, 0.4993], ["Cl", "1c", 0.5, 0, 0.7889]], "relaxed_in": "r²SCAN+rVV10", "starting_structure": "a calculated one from the Materials Project"}, "ground_state": {"method": "r²SCAN+rVV10", "program": "dft", "energy_above_hull_meV_per_atom": 2, "magnetic_order": "ferromagnetic", "kind_of_order_is_decided_in_this_method": false}, "notes_on_the_results": {"notes": ["Every transition is moved up by 0.87 eV, which makes the least direct gap 1.81 eV, as in HSE06. That is also its band gap.", "The transition across r²SCAN+rVV10's least direct gap, at the zone-boundary point k = (0, 0, 0.5), is weak: its Kane energy 2|p|²/m is 0.53 eV, as a mean over polarisations (0.00 along a, 1.6 along b and 0.00 along c). The first transition at that point whose mean Kane energy is 1 eV or more lies 0.65 eV higher.", "Some polarisation reaches 1 per μm at 1.81 eV, and at 2.70 eV all of them do, a spread of 0.88 eV. By axis, it is first reached at 2.30 eV along a, 1.81 eV along b and 2.70 eV along c.", "Up to 9 eV, the mean ε₂, smoothed by 0.1 eV, has peaks of 4.9 at 2.4 eV, 8.1 at 4.5 eV and 4.8 at 6.5 eV.", "Light of 589 nm lies above the direct gap, so the index there is the real part of a complex one, which we haven't tested and which can change fast with the wavelength. The mean index doesn't rise from 656 nm to 486, where it is 3.09 and 2.64, so it has no Abbe number.", "The mean indices, the absorption, its onsets and the efficiency are from n and k averaged over the three principal polarisations, whose permittivities are the eigenvalues of the complex tensor. The electronic permittivity is the mean of those eigenvalues in the static limit, and so needn't be the mean index squared. At 589 nm the three polarisations have indices of 2.53, 2.79 and 4.09, and coefficients 4πk/λ of 0.03, 0.04 and 24 per μm. Where the polarisations differ much, a real film or powder can be far from their mean, depending on its grains' size and orientation.", "Sunlight (AM1.5G) offers 19.2 mA/cm² above the band gap of 1.81 eV, of which a film 500 nm thick on a mirror, with no reflection at its front, absorbs 18.6. With only the radiative loss of a perfect absorber with that gap, a film's efficiency would be 26.0%.", "The remaining notes are on the crystal's structure and ground state.", "The magnetic order is undecided, since the lowest states are too close to rank with confidence.", "The gap depends on the order: in r²SCAN+rVV10 and on the same k-points, another state, with opposed spins and no net moment, has a gap that is 0.13 eV wider."]}, "run_times": {"this_property": ["HSE06 single point with band energies (6 atoms, 64 k-points, bands at 1 k-point, spin-polarised): 15 s on 16 vCPUs (AMD EPYC).", "r²SCAN+rVV10 single point with independent-particle optics (6 atoms, 320 k-points, 160-point k-mesh for the optics, 65 bands, k·p interpolation between the k-points, spin-polarised): 97 s on 4 vCPUs (Intel Xeon).", "r²SCAN+rVV10 single point with independent-particle optics (6 atoms, 320 k-points, 1 k-point for the optics, 20 empty bands, spin-polarised): 2.1 min on 4 vCPUs (Intel Xeon).", "Together these used 19 vCPU-minutes."]}}